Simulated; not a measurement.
{"title": "Cl* + H* → HCl(g), at neighbouring atoms of two dimers in one row (Ge–Cl and Ge–H) on Ge(001)-2×1, with one Sb atom as the first atom's partner in its dimer", "sort": "recombinative desorption", "process": "epitaxy on Ge from the vapour, or its doping, pretreatment or contamination", "equation": "Cl* + H* → HCl(g)", "surface": "Ge(001)-2×1, with one Sb atom as the first atom's partner in its dimer: rows of dimers, eight to a cell. It is clean but for the reacting site. The site is neighbouring atoms of two dimers in one row (Ge and Ge), of which the first bears Cl and the second H. In the equation, * marks a group on the surface.", "series": [{"series": "recombinative desorption, as a guest atom changes (reaction: Cl* + H* → HCl(g); crystal: Ge; face: (001)-2×1; cover of the other sites: none; at neighbouring atoms of two dimers in one row (Ge–Cl and Ge–H))", "what_changes": "a guest atom", "here": "with one Sb atom as the first atom's partner in its dimer"}, {"series": "recombinative desorption, as the crystal changes (reaction: Cl* + H* → HCl(g); face: (001)-2×1; cover of the other sites: none; site: neighbouring atoms of two dimers in one row; a guest atom: with one Sb atom as the first atom's partner in its dimer)", "what_changes": "the crystal", "here": "Ge, at neighbouring atoms of two dimers in one row (Ge–Cl and Ge–H)"}, {"series": "recombinative desorption, as the reaction changes (crystal: Ge; face: (001)-2×1; cover of the other sites: none; site: neighbouring atoms of two dimers in one row; a guest atom: with one Sb atom as the first atom's partner in its dimer)", "what_changes": "the reaction", "here": "Cl* + H* → HCl(g), at neighbouring atoms of two dimers in one row (Ge–Cl and Ge–H)"}, {"series": "recombinative desorption, as the cover of the other sites changes (reaction: Cl* + H* → HCl(g); crystal: Ge; face: (001)-2×1; a guest atom: with one Sb atom as the first atom's partner in its dimer; at neighbouring atoms of two dimers in one row (Ge–Cl and Ge–H))", "what_changes": "the cover of the other sites", "here": "none"}], "method": {"slab": "The slab has 7 atomic layers, and was built at the bulk's r²SCAN+rVV10 lattice constants. Its lowest two layers are held, as is the underside's ending of H. The top's reconstruction and cover were chosen, and weren't tested against others. For this record DFT relaxed all but the 64 held atoms of the slab's 146 (Ge₁₁₁SbH₃₃Cl), in a periodic cell of 16.00 by 16.00 Å at 90° (2.56 nm²) that is 25 Å high.", "dft": "Plane-wave PAW DFT in our DFT code, with a cutoff of 510 eV (around which the plane waves fade out), the single k-point (0.25, 0.25), Gaussian smearing of 0.02 eV and a dipole correction. Each gas is one molecule in a box, at the same cutoff. Structures were converged on r²SCAN+rVV10's own forces, to 0.03 eV/Å unless a doubt says otherwise, by our optimiser, in which a learned potential only chooses the next point. Each energy is then a single point with a search for lower electronic states, magnetic ones included. The values in HSE06-D3(BJ), rev-vdW-DF2 and RPBE are such single points on r²SCAN+rVV10's structures, and not those methods' own minima or saddles. RPBE has no dispersion term, so can put a state that dispersion binds, as it does a large adsorbed molecule, far too high.", "search": "Paths were searched with the potential PET-MAD (PET-MAD-S 1.6, learned from r²SCAN without spin), with D3(BJ) added. From 1 choice of reacting atoms it relaxed 95 poses with the bonds half made, tried to climb from 1 of them to saddles, and drove the bonds from 10 other starts, and found 11 paths, repeats included. One of the lowest paths was then tried in DFT. A lower path, or another reaction altogether, may exist.", "zero_point_terms": "They are harmonic, from the vibrations of 9 atoms at and around the reacting bonds, with all the others held. Each is for r²SCAN+rVV10's own states, and needn't suit a method whose value is between others.", "warnings": "The optimiser's points go through the program's interface for dynamics, which can warn of a trajectory's energy whenever the search jumps to an unrelated structure. A real change of electronic state at a given structure shows against its single point, and is then listed as a doubt."}, "known_errors": ["This sort of step missed our check against measurements. Against 6 measured barriers to the desorption of H₂ from Si, Ge and diamond, and of HCl and HBr from Ge, with zero-point terms added and the lowest of our mechanisms for each, r²SCAN+rVV10 was off by 0.33 eV on average (15% of their mean size), and too high in 4. On the same structures the error was 0.34 eV (15%) in HSE06-D3(BJ), 0.43 eV (19%) in rev-vdW-DF2, 0.49 eV (21%) in RPBE. Of 8 differences over 0.3 eV between those cases, r²SCAN+rVV10 had the right sign in 8, and was off by 0.63 eV (39%) on average. Most of the references rest on desorption peaks with an assumed prefactor, and are uncertain by about 15%. The largest misses, on diamond, are each for one mechanism. ", "In 94 random steps of this kind, a second search with two to four times the tries found a path more than 0.1 eV lower, or one with no barrier, in 6, where barriers averaged 1.0 eV. Six slower ones hadn't ended, and neither search can find a mechanism that wasn't among its routes.", "On our structures, mostly of non-metals, VASP's single points repeated 133 of r²SCAN+rVV10's barriers to 0.008 eV on average (1% of their mean size), and 159 reaction energies to 0.012 eV (1%). A finer k-mesh moved such values by under 0.01 eV on average (under 1%), and by 0.17 eV at most.", "Energies are electronic ones, extrapolated to no smearing, with no zero-point, thermal or entropy terms and no spin–orbit coupling. They hold for this slab and coverage, and the slab's size wasn't varied for this case."], "reacting_bonds": {"site_and_mechanism": "the two groups join and leave", "bonds_to_form": ["Cl146–H145"], "bonds_to_break": ["Ge15–H145"], "bonds_free_to_break_or_stay": ["Ge11–Cl146"]}, "outcome": "No saddle was found. The atoms were dragged into the product's bonding, and fell out of it when they were let go. So as far as it was followed, the step needs only the rise to the products apart. The rest of the way to the gas wasn't calculated.", "values": [{"quantity": "rise with no saddle", "definition": "The energy of the products apart less that of the surface before the step. r²SCAN+rVV10 found no saddle on the way. The other methods didn't test for one.", "eV": {"r²SCAN+rVV10": 2.05, "HSE06-D3(BJ)": 2.01, "rev-vdW-DF2": 1.68, "RPBE": 1.39}, "agreement": "The slab's 3 methods with dispersion span 0.37 eV, or 18% of r²SCAN+rVV10's value.", "zero_point_term_to_add_eV": {"r²SCAN+rVV10": -0.06}}, {"quantity": "reaction energy", "definition": "The energy of the products apart less that of the surface before the step. It's negative where the step releases energy. The surface after is the lowest of 3 relaxed forms.", "eV": {"r²SCAN+rVV10": 2.05, "HSE06-D3(BJ)": 2.01, "rev-vdW-DF2": 1.68, "RPBE": 1.39}, "agreement": "The slab's 3 methods with dispersion agree on the sign, and span 0.37 eV, or 18% of r²SCAN+rVV10's value. RPBE, without dispersion, has the same sign as r²SCAN+rVV10.", "zero_point_term_to_add_eV": {"r²SCAN+rVV10": -0.06}}], "states": {"about": "All of these are r²SCAN+rVV10's, unless a key names another method. An atom's number is its place in the cell, and a bonded neighbour is any atom within about 1.3 times the sum of the covalent radii, which at a saddle can be a mere contact. Energies count from the surface before the step, with any arriving gas far away. Stiff vibrations are the harmonic ones above 1300 cm⁻¹, of the atoms around the reacting bonds alone. Bader's charges are left out where their basins were doubtful, and on a slab with covalent bonds between like atoms, where their signs can mislead. Löwdin's are on another scale, and are too positive by the electrons that their orbitals miss, as their mean shows. Atoms' moments are Hirshfeld's. A slab's gap and edges are those of the whole thin slab at its k-points, surface states and underside included, so they aren't the material's own. Those points omit Γ, so they can overstate even the slab's gap, and serve only to compare states. Where a molecule has no bound empty level, its LUMO is a state of its box. The dipole is the whole cell's, and is positive where its positive end is on top.", "in_order": [{"state": "the surface before the step", "is": "a minimum", "energy_eV": 0.0, "lengths_Å": {"Cl146–H145": 4.04, "Ge15–H145": 1.54, "Ge11–Cl146": 2.2}, "stiff_vibrations_per_cm": [2066], "bonded_neighbours_Å": {"Ge11": "Cl146 2.20, Ge27 2.45, Ge23 2.46, Sb12 2.73", "Ge15": "H145 1.54, Ge27 2.45, Ge31 2.46, Ge16 2.51", "H145": "Ge15 1.54", "Cl146": "Ge11 2.20"}, "loewdin_charges_e": {"Ge11": 0.28, "Ge15": 0.11, "H145": -0.01, "Cl146": -0.28, "mean of all atoms": 0.03}, "moments_muB": {"cell": 1.0, "Ge16": 0.53}, "gap_eV": {"r²SCAN+rVV10": 0.62, "HSE06-D3(BJ)": 0.96}, "band_edges_from_the_vacuum_eV": {"r²SCAN+rVV10": {"highest_filled": -5.13, "lowest_empty": -4.51}, "HSE06-D3(BJ)": {"highest_filled": -5.23, "lowest_empty": -4.27}}, "dipole_e_Å": -0.29}, {"state": "the path's start", "is": "a minimum", "energy_eV": 0.0, "lengths_Å": {"Cl146–H145": 4.04, "Ge15–H145": 1.54, "Ge11–Cl146": 2.2}}, {"state": "the path's end", "is": "no minimum, but the point to which the atoms were dragged", "energy_eV": 2.0, "lengths_Å": {"Cl146–H145": 1.28, "Ge15–H145": 3.3, "Ge11–Cl146": 4.16}}, {"state": "the surface after the step", "is": "a minimum", "bonded_neighbours_Å": {"Ge11": "Ge23 2.47, Ge27 2.47, Sb12 2.72", "Ge15": "Ge31 2.43, Ge27 2.44, Ge16 2.51"}, "loewdin_charges_e": {"Ge11": 0.02, "Ge15": 0.2, "mean of all atoms": 0.03}, "moments_muB": {"cell": 1.0, "Ge11": 0.51}, "gap_eV": {"r²SCAN+rVV10": 0.67, "HSE06-D3(BJ)": 0.99}, "band_edges_from_the_vacuum_eV": {"r²SCAN+rVV10": {"highest_filled": -5.11, "lowest_empty": -4.43}, "HSE06-D3(BJ)": {"highest_filled": -5.19, "lowest_empty": -4.2}}, "dipole_e_Å": -0.13}, {"state": "the leaving gas", "is": "a molecule of HCl", "lengths_Å": {"Cl146–H145": 1.28}, "stiff_vibrations_per_cm": [2973], "bonded_neighbours_Å": {"H145": "Cl146 1.28", "Cl146": "H145 1.28"}, "loewdin_charges_e": {"H145": 0.28, "Cl146": -0.19, "mean of all atoms": 0.05}, "homo_lumo_gap_eV": {"r²SCAN+rVV10": 7.77, "HSE06-D3(BJ)": 8.29}}]}, "structures": {"about": "Positions in Å of the reacting groups and the atoms that hold them, with the vacuum along +z. The slab is periodic in its plane, so two bonded atoms may be printed a cell apart. The minima and saddles are r²SCAN+rVV10's.", "the path's start": "Ge11 8.70 7.97 15.25; Sb12 11.39 8.00 15.75; Ge15 8.80 12.00 15.34; Ge16 11.31 12.03 15.32; Ge23 8.12 5.87 14.11; Ge27 8.10 10.02 14.06; Ge31 8.09 13.98 14.08; H145 8.22 12.01 16.76; Cl146 7.77 8.02 17.24", "the surface after the step": "Ge11 8.80 8.00 15.39; Sb12 11.50 8.00 15.73; Ge15 9.04 12.05 14.91; Ge16 11.42 11.99 15.71; Ge23 8.09 6.03 14.08; Ge27 8.09 9.97 14.08; Ge31 8.09 14.15 14.13"}, "run_times": ["relaxations with the learned potential PET-MAD and D3(BJ) (146 atoms): 47 s on 8 vCPUs (AMD EPYC).", "a run of our DFT code that needed more memory, 9 runs (144 to 146 atoms): 447 to 1,868 s each on 16 vCPUs (AMD EPYC, Intel Xeon, Intel Xeon 6975P-C).", "r²SCAN+rVV10 relaxation in our DFT code, with the learned potential PET-MAD choosing the steps, 6 runs (144 to 146 atoms): 295 to 3,589 s each on 32 vCPUs (Intel Xeon).", "r²SCAN+rVV10 single point in our DFT code, with a search for lower electronic states, 8 runs (144 to 146 atoms): 321 to 2,095 s each on 16 vCPUs (AMD EPYC, Intel Xeon).", "search for the step's paths with the learned potential PET-MAD and D3(BJ) (146 atoms): 1,430 s on 16 vCPUs (AMD EPYC).", "r²SCAN+rVV10 search for saddles and their ends in our DFT code, with the learned potential PET-MAD choosing the steps (146 atoms): 4,202 s on 32 vCPUs (AMD EPYC).", "r²SCAN+rVV10 relaxation of a molecule in our DFT code, with the learned potential PET-MAD choosing the steps (2 atoms): 12 s on 8 vCPUs (AMD EPYC).", "r²SCAN+rVV10 single point of a molecule in our DFT code, with a search for lower electronic states (2 atoms): 12 s on 8 vCPUs (AMD EPYC).", "rev-vdW-DF2 single point of a molecule in our DFT code, with a search for lower electronic states (2 atoms): 39 s on 8 vCPUs (Intel Xeon).", "RPBE single point of a molecule in our DFT code, with a search for lower electronic states (2 atoms): 23 s on 8 vCPUs (Intel Xeon).", "HSE06-D3(BJ) single point of a molecule in our DFT code, with a search for lower electronic states (2 atoms): 34 s on 8 vCPUs (Intel Xeon).", "rev-vdW-DF2 single point in our DFT code, with a search for lower electronic states, 2 runs (144 to 146 atoms): 771 to 803 s each on 16 vCPUs (Intel Xeon).", "RPBE single point in our DFT code, with a search for lower electronic states, 2 runs (144 to 146 atoms): 413 to 792 s each on 16 vCPUs (Intel Xeon).", "HSE06-D3(BJ) single point in our DFT code, with a search for lower electronic states, 2 runs (144 to 146 atoms): 35 to 37 s each on one H100.", "r²SCAN+rVV10 force constants by finite differences in our DFT code, 2 runs (144 to 146 atoms): 1,375 to 2,656 s each on 32 vCPUs (AMD EPYC, Intel Xeon).", "r²SCAN+rVV10 force constants by finite differences in our DFT code (2 atoms): 84 s on 8 vCPUs (Intel Xeon)."]}